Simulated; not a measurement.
{"formula": "BaAs", "space_group": "Immm", "property": "relaxed structure and formation energy", "method": {"name": "r²SCAN+rVV10", "program": "dft"}, "notes": ["A learned potential took the relaxation's first steps, and DFT finished it. No distortion of lower symmetry was looked for, except any that an order of spins or orbitals brings, so the crystal may be unstable against one.", "The hull is built from a list of measured and predicted phases of these elements, in the same method. Most of those were relaxed by a learned potential and then loosely by DFT, which in a few left the potential's cell as it was.", "The formation energy is relative to bcc Ba and grey As."], "caution": "Some of these results are doubtful; see the notes after them.", "values": {"formation_energy_eV_per_atom": -1.255, "energy_above_hull_meV_per_atom": 48, "cohesive_energy_eV_per_atom": 3.9, "band_gap_eV": 0.41, "gap_is_direct": false, "least_direct_gap_eV": 0.84, "density_g_per_cm3": 4.69, "volume_Å3_per_atom": 37.61, "magnetic_order": "none", "dimensions_of_bonding": 3, "is_polar": false, "nearest_neighbours_Å": {"As–As": 2.47, "Ba–As": 3.32}, "neighbours": {"Ba": "6 As (2 at 3.32 and 4 at 3.36 Å)", "As": "1 As at 2.47 Å and 6 Ba (2 at 3.32 and 4 at 3.36 Å)"}, "shortest_distances_of_other_pairs_Å": {"Ba–Ba": 3.92}, "lowest_mixture_of_other_formulas": [{"formula": "Ba5As4", "space_group": "Cmce", "share_of_atoms": 0.562, "formation_energy_eV_per_atom": -1.375, "structure_is_by_analogy": true}, {"formula": "Ba3As4", "space_group": "Fdd2", "share_of_atoms": 0.438, "formation_energy_eV_per_atom": -1.213, "structure_is_by_analogy": true}], "energy_above_that_mixture_meV_per_atom": 48}, "structure": {"cell": {"a": 4.859, "b": 7.247, "c": 8.543}, "sites": [["Ba", "4i", 0, 0, 0.2706], ["As", "4g", 0, 0.3293, 0]], "relaxed_in": "r²SCAN+rVV10", "before_relaxation": {"source": "a calculated one from the Open Quantum Materials Database", "space_group": "Immm", "cell": {"a": 4.916, "b": 7.309, "c": 8.648}, "sites": [["Ba", "4i", 0, 0, 0.2723], ["As", "4g", 0, 0.3284, 0]]}}, "notes_on_the_results": {"notes": ["With a gap as narrow as this crystal's, r²SCAN+rVV10 can put the wrong valley lowest, as it does in Ge.", "Through its 6 As, Ba shares a face with 1 Ba, edges with 9 Ba, and corners with 8 Ba (Ba–As–Ba 132°).", "Another structure of this formula, one built by analogy with a form of SrAs, in space group P-62m, lies 47 meV per atom below the crystal. That structure has a formation energy of −1.303 eV per atom and 35.7 Å³ per atom, and is listed with 12 atoms in its primitive cell. On its own mesh of k-points, that structure's gap is 0.6 eV in r²SCAN+rVV10 (a full calculation, which looks between those k-points, may find it up to 1 eV narrower, or closed).", "No moments survive from a start with parallel spins.", "The band gap is indirect, from the zone-boundary point k = (0, 0, 1) to a point near k = (0, 0.49, 0). The least direct gap lies at the zone-boundary point k = (0, 0, 1). Here k is in the reciprocal axes of the conventional cell.", "In r²SCAN+rVV10, a gap as narrow as this crystal's is often half the real one, or less."], "on_the_method": {"known_error": "On compounds with a large volume per atom in our tests, it missed measured formation enthalpies by 0.06 eV per atom and volumes by 1.7% on average. Its competing phases and elements may have used any of our builds. Put on one zero, their energies agreed within 0.13 meV per atom in nine of ten, but about one magnetic run in fifty ended in another state."}}, "run_times": {"relaxation_and_ground_state": ["The learned potential PET-MAD, first guess at the structure, which DFT may not use (4 atoms): 9 s on 4 vCPUs (AMD EPYC).", "r²SCAN+rVV10 single point (4 atoms, 72 k-points, spin-polarised): 8 s on 4 vCPUs (AMD EPYC).", "r²SCAN+rVV10 relaxation (4 atoms, 144 k-points, 6 steps): 12 s on 4 vCPUs (AMD EPYC).", "r²SCAN+rVV10 relaxation (4 atoms, 288 k-points, 3 steps): 7 s on 16 vCPUs (AMD EPYC).", "r²SCAN+rVV10 single point with band energies, 2 runs (4 atoms, 192 k-points): 8 s (bands at 21 k-points) and 14 s (bands at 137 k-points) on 4 vCPUs (AMD EPYC).", "Together these used 5.3 vCPU-minutes."]}}